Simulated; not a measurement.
{"formula": "Cu3Mn4O12", "space_group": "Im-3", "property": "magnetic moments under pressure", "method": {"name": "r²SCAN+U (U = 1.7 eV on Mn), from cells of slightly less and more volume with the shape and atoms relaxed, at 0 K", "program": "dft", "known_error": "In our tests of r²SCAN on three strongly magnetic metals, the net moment's fall with pressure was within 12% of the measured one in two of them, but three times too small in YFe₂, and in 29 crystals whose d ln m/d ln V was 1 or more, another meta-GGA found no magnetic order in half, and typically differed by a factor of two in the rest."}, "notes": ["The remaining notes are on the crystal's structure and ground state.", "r²SCAN binds monovalent Cu in oxides too weakly against divalent Cu and the metal, by about 0.1 eV for each Cu atom in our test against measurement. So it makes Cu₂O unstable against CuO and Cu, though the real one is stable.", "r²SCAN+U can choose the wrong magnetic order, or give one to a crystal that really has none."], "caution": "The crystal's structure or ground state is in some doubt; see the notes after the results.", "values": {"log_moment_slope_with_log_volume": 0.8, "hydrostatic_bulk_modulus_GPa": 215}, "structure": {"cell": {"a": 7.117}, "sites": [["Cu", "6b", 0, 0.5, 0.5], ["Mn", "8c", 0.25, 0.25, 0.25], ["O", "24g", 0, 0.1817, 0.3138]], "relaxed_in": "r²SCAN+U (U = 1.7 eV on Mn)", "starting_structure": "a calculated one from the Alexandria database"}, "ground_state": {"method": "r²SCAN+U", "program": "dft", "energy_above_hull_meV_per_atom": 53, "magnetic_order": "ferrimagnetic"}, "notes_on_the_results": {"notes": ["With 2% less and more volume (steps of 0.02 in ln V), and the shape and atoms relaxed, in the same magnetic order, the pressure changes by +4.53 and −4.08 GPa, which is a bulk modulus of 215 GPa.", "The integral of the spin density's size, which is 0.70 μB per atom, changes by −1.55% when squeezed and by +1.66% when stretched, so d ln m/d ln V is 0.80. The net moment changes by +0.030 and −0.048 μB per formula unit.", "The remaining notes are on the crystal's structure and ground state.", "In its magnetic order, a distortion strains the crystal by up to 0.5% and shifts atoms by up to 0.01 Å, which is averaged out in the structure that is given.", "The crystal comes out as a metal with its U, which suits insulators: a U favours moments, and an order of charges or orbitals that would open a gap can be missed."]}, "run_times": {"this_property": ["r²SCAN+U relaxation in a fixed cell, 9 runs (19 atoms, 500 k-points, spin-polarised): from 75 s (3 steps) to 2.0 min (5 steps) on 16 vCPUs (AMD EPYC), summing to 14 min."]}}